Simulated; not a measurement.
{"material": "amorphous Sb₂₀Ag₁₅Ge₁₅Se₅₀", "nominal_atomic_percent": {"Ag": 15.0, "Ge": 15.0, "Sb": 20.0, "Se": 50.0}, "how_its_cells_were_made": "The learned potential PET-MAD-S 1.6 cooled 6 melts of about 100 atoms (starting temperature 1100 to 1200 K) at 8.6 to 9.4 K/ps, under 1 GPa and with its pressure corrected to DFT's, to 45% of their starting temperature, and then to 300 K in a few ps. VASP, in r²SCAN+rVV10 without spin, then relaxed each glass's atoms and volume at 0 K. The melts were cooled under a load, which was chosen to bring six trial glasses near their measured densities. So fast a quench leaves more disorder than a real glass has, and the composition may really crystallise or unmix.", "cell": "Number 4 of 6. One cell's values scatter about the glass's.", "atoms_in_the_cell": {"Ag": 15, "Ge": 15, "Sb": 21, "Se": 51}, "structure": {"method": "A learned potential's quench, last relaxed in r²SCAN+rVV10 by our DFT code.", "cubic_cell_side_angstrom": 14.03, "positions_angstrom": {"Ag": [[10.64, 8.98, 13.3], [8.66, 9.86, 2.23], [3.71, 12.46, 0.32], [10.58, 3.4, 7.37], [0.69, 13.54, 3.23], [13.08, 11.23, 3.4], [7.2, 2.06, 12.27], [1.05, 0.35, 9.22], [5.44, 13.06, 12.09], [11.96, 13.97, 4.04], [1.41, 10.56, 10.96], [0.83, 5.53, 11.78], [4.34, 13.54, 3.46], [11.5, 12.12, 10.87], [6.74, 1.31, 5.73]], "Ge": [[6.62, 5.51, 10.68], [8.24, 11.98, 3.64], [10.56, 1.69, 11.32], [0.43, 11.77, 0.22], [9.68, 13.5, 6.75], [11.93, 5.08, 8.84], [7.99, 4.18, 13.6], [6.98, 13.24, 0.86], [8.55, 11.85, 13.52], [12.07, 6.88, 10.55], [11.88, 4.2, 13.47], [10.9, 12.71, 13.28], [6.32, 8.57, 6.99], [12.17, 9.97, 9.71], [3.71, 9.23, 11.13]], "Sb": [[8.99, 6.31, 5.81], [13.0, 0.43, 11.11], [4.4, 5.98, 6.33], [3.69, 8.45, 4.78], [13.84, 3.55, 3.53], [3.69, 12.08, 7.67], [12.57, 1.54, 8.27], [0.03, 8.53, 6.99], [2.25, 8.53, 0.6], [0.15, 1.51, 13.6], [2.65, 4.49, 0.74], [8.25, 3.92, 9.0], [1.14, 4.36, 7.41], [9.57, 3.3, 3.03], [11.79, 7.59, 3.04], [4.9, 1.89, 9.78], [3.16, 2.02, 4.91], [7.44, 9.76, 10.67], [7.37, 12.71, 7.82], [0.04, 12.43, 5.78], [6.63, 6.7, 2.25]], "Se": [[5.19, 11.17, 10.45], [6.18, 9.15, 4.54], [13.85, 1.02, 5.99], [5.59, 11.75, 2.07], [4.18, 9.79, 13.47], [2.9, 6.48, 13.03], [5.5, 7.46, 9.85], [2.77, 2.06, 8.39], [13.09, 6.12, 6.75], [0.19, 5.19, 1.53], [14.0, 8.23, 9.91], [8.48, 1.47, 10.0], [10.36, 8.55, 10.71], [2.68, 6.17, 8.33], [2.0, 3.02, 12.62], [2.71, 4.7, 4.78], [11.39, 9.71, 1.66], [12.58, 12.96, 1.07], [4.04, 9.49, 7.56], [11.89, 2.1, 2.49], [2.64, 12.26, 5.24], [5.02, 3.89, 11.5], [9.64, 8.36, 4.36], [9.95, 5.06, 1.0], [1.62, 13.4, 12.91], [7.85, 6.36, 12.5], [10.86, 4.7, 4.84], [1.64, 1.86, 2.62], [7.91, 9.59, 13.71], [13.8, 8.77, 4.25], [10.52, 4.08, 11.35], [9.94, 0.95, 13.5], [13.94, 4.09, 9.79], [1.79, 11.33, 2.06], [5.3, 1.93, 3.62], [7.15, 5.16, 4.36], [9.38, 1.64, 5.87], [11.54, 13.19, 8.21], [0.14, 9.77, 13.05], [8.07, 10.15, 7.97], [6.48, 12.62, 5.42], [8.61, 12.17, 11.05], [11.75, 9.59, 7.35], [1.36, 11.84, 8.78], [10.36, 12.08, 4.99], [12.6, 6.52, 12.87], [8.51, 0.08, 2.48], [5.55, 0.81, 13.87], [6.14, 4.4, 1.17], [4.03, 7.03, 2.46], [6.11, 3.05, 7.76]]}}, "density": {"method": "The volume that VASP's r²SCAN+rVV10 gave after the learned potential's quench.", "known_error": "It was about 4% under the measured density in 32 chalcogenide glasses and films.", "g_per_cm3": 5.59}, "thermal_conductivity": {"method": "Calculated by the harmonic theory of Allen and Feldman, in r²SCAN+rVV10 without spin, by our plane-wave PAW DFT code. That relaxed the cell's atoms again at its volume, to 0.003 eV/Å, and found its force constants by perturbation theory, at 420 eV and Γ. They were interpolated to 4×4×4 wavevectors, with the long-ranged forces of the Born charges. A mode's diffusivity sums its couplings to the others by the heat flux, and we gave that sum's delta function a Gaussian's standard deviation of 0.34 meV, which is four spacings of the lower half of the modes. The modes have Bose–Einstein statistics, and the structure is frozen at every temperature. Anharmonicity, the long free paths of sound waves, any electrons' heat and a film's interfaces are left out.", "known_error": "It usually reads low, and it failed its check on changes. For about 35 chalcogenide glasses and films at room temperature, it gave a median of about 0.75 of the measured value, and 0.6 to 1.15 for eight in ten. Most bulk selenides read about 0.7, as did Ge₂Sb₂Te₅, the best-measured film, while one laboratory's films and two Te-rich glasses mostly read high. It followed the changes among bulk Ge–Ga–Se glasses, but among like tellurides it did worse than assuming none. Other temperatures are unchecked, and many such glasses soften or crystallise below 600 K.", "at_300_k_w_per_m_k": 0.181, "along_x_y_and_z_at_300_k_w_per_m_k": [0.169, 0.171, 0.204], "by_temperature_w_per_m_k": {"100 K": 0.164, "150 K": 0.174, "200 K": 0.178, "250 K": 0.18, "300 K": 0.181, "400 K": 0.183, "500 K": 0.183, "600 K": 0.183}}, "dielectric_response": {"method": "Perturbation theory in r²SCAN+rVV10 by our DFT code, on one shifted k-point, with the ions' part from the harmonic modes at Γ. One soft mode can dominate that part in a cell.", "known_error": "These weren't checked against measurements, and defect levels in a quenched cell's gap can inflate them. In 99 chalcogenide cells the electronic constant was a median 6% above that of a method in VASP, and the static one 9%. In this cell, the program warned that the k-points may be too few for this response.", "electronic_dielectric_constant": 13.6, "static_dielectric_constant": 26.0, "mean_born_charges_e": {"Ag": 1.06, "Ge": 2.26, "Sb": 2.72, "Se": -2.1}}, "run_times": ["r²SCAN+rVV10 relaxation, perturbation theory with a field and Allen–Feldman sums in our DFT code (102 atoms): 3,636 s on 16 vCPUs (AMD EPYC)."]}